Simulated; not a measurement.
{"formula": "PbCo(SeO3)2", "space_group": "Pna2_1", "property": "altermagnetism and spin splitting", "method": {"name": "r²SCAN+U (U = 2.3 eV on Co)", "program": "dft", "known_error": "Its classing of a given order agreed with a second analysis for all 137 antiferromagnets in our tests, and r²SCAN overstated the largest splitting by 40% in the one metal that we set against photoemission (Yang et al., arXiv:2405.12575)."}, "notes": ["These values belong to the calculated collinear order, which may well not be the real one, and another order would have others.", "The remaining notes are on the crystal's structure and ground state.", "In our tests on oxides, the gap in r²SCAN with a U missed measured ones by 0.5 eV on average, and was about as often too wide as too narrow.", "With spin–orbit coupling a gap in r²SCAN+U is usually too narrow, so it needn't be nearer the real one than the gap without.", "r²SCAN+U can choose the wrong magnetic order, or give one to a crystal that really has none.", "With a U, an order of the d orbitals can distort a crystal far more than it really does."], "caution": "Some of these results are doubtful; see the notes after them.", "values": {"is_altermagnet": true, "largest_spin_moment_within_a_sphere_μB": 2.6, "wave_type": "d", "mean_splitting_in_the_top_1_eV_of_filled_states_eV": 0.01, "mean_splitting_in_the_bottom_1_eV_of_empty_states_eV": 0.01, "largest_splitting_in_those_filled_states_eV": 0.084, "is_clearly_below_other_sorts_of_order": false, "best_other_order_less_best_altermagnet_meV_per_magnetic_atom": 0.2}, "structure": {"cell": {"a": 12.831, "b": 7.97, "c": 5.488}, "sites": [["Pb", "4a", 0.122, 0.0035, 0], ["Co", "4a", 0.0964, 0.6965, 0.4948], ["Se", "4a", 0.0728, 0.2957, 0.4953], ["Se", "4a", 0.2092, 0.4918, 0.9939], ["O", "4a", 0.0106, 0.193, 0.7334], ["O", "4a", 0.0118, 0.1949, 0.2535], ["O", "4a", 0.0128, 0.481, 0.4954], ["O", "4a", 0.1604, 0.9383, 0.4903], ["O", "4a", 0.2114, 0.6247, 0.2367], ["O", "4a", 0.2108, 0.625, 0.7502]], "relaxed_in": "r²SCAN+U (U = 2.3 eV on Co)", "starting_structure": "a measured one from the Crystallography Open Database"}, "ground_state": {"method": "r²SCAN+U", "program": "dft", "energy_above_hull_meV_per_atom": 0, "magnetic_order": "antiferromagnetic"}, "notes_on_the_results": {"notes": ["In the calculated order, spins are parallel out to 6.09 Å, and opposed in all of the Co–Co pairs at 6.24 Å and in all at 6.47 Å. The real crystal's pattern can be another.", "It is an altermagnet, of d-wave type. No translation or inversion takes one spin's atoms to the other's, but a glide reflection does. So the two spins' bands are split, with a sign that changes across two surfaces through Γ. Of the orders that were searched, the best that isn't an altermagnet lies within 0.5 meV per Co of it, which is too close to rank. That compares the best order of each sort on the structure and k-points of the search's rougher runs, and so leaves out what each gains by relaxing. An order that alternates from cell to cell is no altermagnet. For each of the 7 distinct ways to double the cell, the one that is most like this order was also run, with no atom moved from this order's own relaxed structure. The lowest of those, which alternates across the (101) planes, lies within 0.5 meV per Co of it, which is too close to rank. The energy that is given for the best other order counts the lowest of the doubled cells too.", "The splittings leave out spin–orbit coupling, and are between each band and the same band of the other spin at its k-point. A mean splitting is over a mesh of 251 k-points that is skewed to keep off the planes where symmetry allows no splitting. The largest splitting found in the top 1 eV of the filled states is 0.084 eV, between −0.96 and −0.88 eV from the valence top, at a point near k = (0.31, 0.23, 0.01). Bands are paired in order of energy, which understates a splitting where they cross. Here k is in the reciprocal axes of the conventional cell.", "Its class and wave type belong to the distorted crystal, and can be others in space group Pnma, with which the relaxation began.", "The remaining notes are on the crystal's structure and ground state.", "The crystal's relaxation began in space group Pnma with 40 atoms in the primitive cell, and didn't keep that symmetry.", "The ground state's band edges weren't searched for again with spin–orbit coupling, so its gap with that may be too wide."]}, "run_times": {"this_property": ["r²SCAN+U single point with band energies (40 atoms, 105 k-points, bands at 125 k-points, spin-polarised): 9.7 min on 16 vCPUs (Intel Xeon).", "r²SCAN+U single point, 8 runs (spin-polarised): from 65 s (40 atoms, 48 k-points) to 9.3 min (80 atoms, 24 k-points) on 16 vCPUs (Intel Xeon), summing to 34 min.", "Together these used 12 vCPU-hours."]}}